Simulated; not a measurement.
{"formula": "SrIr4Bi12", "space_group": "Im-3", "property": "Bader charges", "method": {"name": "r²SCAN+rVV10, with Bader's analysis of the density", "program": "our DFT code", "known_error": "In our tests on over 100 crystals, our DFT code's and VASP's mean charges of an element differed by 0.01 e in the median, and by about 0.3 e at most, in perchlorates, where our DFT code's match a calculation with all the electrons."}, "notes": ["A Bader charge is not an oxidation state: in a salt it's usually smaller, and in an alloy it also counts how the atoms share the space.", "Our own script averages the atoms' charges, and gives any maximum of the density on a bond between two like atoms of a non-metal or metalloid to those atoms.", "Electrons between the atoms, as in an electride, count as an atom's unless the density has a maximum there.", "The values leave out spin–orbit coupling."], "values": {"mean_charges_e": {"Sr": 1.38, "Ir": -0.85, "Bi": 0.17}, "mean_basin_volumes_Å3": {"Sr": 21.1, "Ir": 23.7, "Bi": 29.2}}, "structure": {"cell": {"a": 9.769}, "sites": [["Sr", "2a", 0, 0, 0], ["Ir", "8c", 0.25, 0.25, 0.25], ["Bi", "24g", 0, 0.1583, 0.3367]], "relaxed_in": "r²SCAN+rVV10", "starting_structure": "a calculated one from the Alexandria database"}, "ground_state": {"method": "r²SCAN+rVV10", "program": "our DFT code", "energy_above_hull_meV_per_atom": 7, "magnetic_order": "none"}, "run_times": {"this_property": ["Our DFT code, r²SCAN+rVV10 single point with Bader charges (17 atoms, 6×6×6 k-mesh): 24 s on 16 vCPUs (Intel Xeon)."]}}